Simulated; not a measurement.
{"series": "the step H in the O vacancy → the vacancy + H on a nearby anion, in a cell of charge +1, at the O vacancy of β-Ga₂O₃ in a stack of amorphous SiO₂ on β-Ga₂O₃(-201), by its depth at interface 1, β-Ga₂O₃(-201) under amorphous SiO₂", "what_changes": "its depth, and with it the local bonds and strain, which differ from site to site", "about": "These values are gathered from the members' own records, and the series may have further members that aren't given here. A pair of members is compared in the methods that have both. The methods disagree on it if two put it in opposite orders, each by more than any stated margin, and it's otherwise too close to tell if one is within that margin. Signs are counted likewise. A percentage is null where the mean size is within the margin. Agreement between methods doesn't show that they're right.", "quantities": [{"quantity": "the barrier from the start, in eV", "methods_and_checks": ["Plane-wave PAW DFT, with waves that fade out about a cutoff of 510 eV and end at 561, the one k-point (¼, ¼, ¼) and 0.01 eV of Gaussian smearing. A learned potential proposed each route, and r²SCAN and HSE06 each relaxed its ends and its elastic band, unless a member's note says otherwise. The other hybrids are single points on HSE06's path, and the other functionals on r²SCAN's. Each member has its own lowest route, so the partner atoms can differ, as well as what the series changes. A route has a start and an end. Each is this route's own local minimum, with the reactants or the products side by side, and their lowest form can lie well under it. Against 10 measured activation energies of H₂'s reaction with dangling bonds and of the H's loss, with zero-point terms, HSE06 was 0.35 eV off on average (16% of their size). That missed our marks, but beat predicting no change between like cases. The others' mean misses were: HISS 0.36 eV (17%), r²SCAN 0.39 eV (18%). At the Si and Ge of a channel, its barriers counted from H₂ in the gas were on average 0.33 eV too low (21%), and its energies to free an H atom 0.48 eV too high (18%). Some of the measured barriers count from H₂ dissolved in the oxide, which could move that first error by 0.1 eV (6%) either way. Those are all in Si, SiGe, SiC or SiO₂, and no other material's, passivant's or step's energy was checked. On amorphous SiO₂ on β-Ga₂O₃(-201): In HSE06 the clean stack has filled states on O up to 0.4 eV over the crystal's valence edge, which can take a hole from a defect."], "members": [{"member": "at a depth of 1.0 Å (O145, which was bonded to three Ga)", "note": "The two paths differ in whether Ga57–Ga58 changes, so some of the functionals' spread may come from that.", "HSE06": 1.71, "HISS": 1.84, "r²SCAN": 1.69}, {"member": "at a depth of 1.7 Å (O132, which was bonded to three Ga)", "note": "In HSE06 the program warned that an end may lie above its minimum, which would make the barrier from it too low.", "HSE06": 1.54, "HISS": 1.77, "r²SCAN": 1.56}, {"member": "at a depth of 2.9 Å (O102, which was bonded to four Ga)", "HSE06": 2.14, "HISS": 2.29, "r²SCAN": 2.19}, {"member": "at a depth of 6.1 Å (O66, which was bonded to four Ga)", "HSE06": 1.76, "HISS": 2.0, "r²SCAN": 1.72}], "agreement": {"margin": 0.05, "all methods": {"on_each_member's_sign": {"agree": 4, "disagree": 0}, "on_each_pair's_order": {"agree": 5, "disagree": 0, "too_close_to_tell": 1}}, "HISS against HSE06": {"on_each_member's_sign": {"agree": 4, "disagree": 0}, "on_each_pair's_order": {"agree": 5, "disagree": 0, "too_close_to_tell": 1}, "mean_difference": 0.188, "mean_absolute_difference_as_percent_of_the_mean_size": 10.5, "mean_absolute_difference_in_changes_between_members_as_percent_of_their_mean_size": 22.2}, "r²SCAN against HSE06": {"on_each_member's_sign": {"agree": 4, "disagree": 0}, "on_each_pair's_order": {"agree": 5, "disagree": 0, "too_close_to_tell": 1}, "mean_difference": 0.0025, "mean_absolute_difference_as_percent_of_the_mean_size": 1.8, "mean_absolute_difference_in_changes_between_members_as_percent_of_their_mean_size": 16.8}}}, {"quantity": "the reverse barrier, in eV", "methods_and_checks": ["Plane-wave PAW DFT, with waves that fade out about a cutoff of 510 eV and end at 561, the one k-point (¼, ¼, ¼) and 0.01 eV of Gaussian smearing. A learned potential proposed each route, and r²SCAN and HSE06 each relaxed its ends and its elastic band, unless a member's note says otherwise. The other hybrids are single points on HSE06's path, and the other functionals on r²SCAN's. Each member has its own lowest route, so the partner atoms can differ, as well as what the series changes. A route has a start and an end. Each is this route's own local minimum, with the reactants or the products side by side, and their lowest form can lie well under it. Against 10 measured activation energies of H₂'s reaction with dangling bonds and of the H's loss, with zero-point terms, HSE06 was 0.35 eV off on average (16% of their size). That missed our marks, but beat predicting no change between like cases. The others' mean misses were: HISS 0.36 eV (17%), r²SCAN 0.39 eV (18%). At the Si and Ge of a channel, its barriers counted from H₂ in the gas were on average 0.33 eV too low (21%), and its energies to free an H atom 0.48 eV too high (18%). Some of the measured barriers count from H₂ dissolved in the oxide, which could move that first error by 0.1 eV (6%) either way. Those are all in Si, SiGe, SiC or SiO₂, and no other material's, passivant's or step's energy was checked. On amorphous SiO₂ on β-Ga₂O₃(-201): In HSE06 the clean stack has filled states on O up to 0.4 eV over the crystal's valence edge, which can take a hole from a defect."], "members": [{"member": "at a depth of 1.0 Å (O145, which was bonded to three Ga)", "note": "The two paths differ in whether Ga57–Ga58 changes, so some of the functionals' spread may come from that.", "HSE06": 2.52, "HISS": 2.6, "r²SCAN": 2.4}, {"member": "at a depth of 1.7 Å (O132, which was bonded to three Ga)", "note": "In HSE06 the program warned that an end may lie above its minimum, which would make the barrier from it too low.", "HSE06": 1.64, "HISS": 1.66, "r²SCAN": 1.55}, {"member": "at a depth of 2.9 Å (O102, which was bonded to four Ga)", "HSE06": 1.47, "HISS": 1.58, "r²SCAN": 1.42}, {"member": "at a depth of 6.1 Å (O66, which was bonded to four Ga)", "HSE06": 1.03, "HISS": 1.13, "r²SCAN": 0.92}], "agreement": {"margin": 0.05, "all methods": {"on_each_member's_sign": {"agree": 4, "disagree": 0}, "on_each_pair's_order": {"agree": 6, "disagree": 0}}, "HISS against HSE06": {"on_each_member's_sign": {"agree": 4, "disagree": 0}, "on_each_pair's_order": {"agree": 6, "disagree": 0}, "mean_difference": 0.0775, "mean_absolute_difference_as_percent_of_the_mean_size": 4.7, "mean_absolute_difference_in_changes_between_members_as_percent_of_their_mean_size": 6.3}, "r²SCAN against HSE06": {"on_each_member's_sign": {"agree": 4, "disagree": 0}, "on_each_pair's_order": {"agree": 6, "disagree": 0}, "mean_difference": -0.0925, "mean_absolute_difference_as_percent_of_the_mean_size": 5.6, "mean_absolute_difference_in_changes_between_members_as_percent_of_their_mean_size": 5.0}}}, {"quantity": "the reaction energy, in eV", "methods_and_checks": ["Plane-wave PAW DFT, with waves that fade out about a cutoff of 510 eV and end at 561, the one k-point (¼, ¼, ¼) and 0.01 eV of Gaussian smearing. A learned potential proposed each route, and r²SCAN and HSE06 each relaxed its ends and its elastic band, unless a member's note says otherwise. The other hybrids are single points on HSE06's path, and the other functionals on r²SCAN's. Each member has its own lowest route, so the partner atoms can differ, as well as what the series changes. A route has a start and an end. Each is this route's own local minimum, with the reactants or the products side by side, and their lowest form can lie well under it. Against 10 measured activation energies of H₂'s reaction with dangling bonds and of the H's loss, with zero-point terms, HSE06 was 0.35 eV off on average (16% of their size). That missed our marks, but beat predicting no change between like cases. The others' mean misses were: HISS 0.36 eV (17%), r²SCAN 0.39 eV (18%). At the Si and Ge of a channel, its barriers counted from H₂ in the gas were on average 0.33 eV too low (21%), and its energies to free an H atom 0.48 eV too high (18%). Some of the measured barriers count from H₂ dissolved in the oxide, which could move that first error by 0.1 eV (6%) either way. Those are all in Si, SiGe, SiC or SiO₂, and no other material's, passivant's or step's energy was checked. On amorphous SiO₂ on β-Ga₂O₃(-201): In HSE06 the clean stack has filled states on O up to 0.4 eV over the crystal's valence edge, which can take a hole from a defect."], "members": [{"member": "at a depth of 1.0 Å (O145, which was bonded to three Ga)", "note": "The two paths differ in whether Ga57–Ga58 changes, so some of the functionals' spread may come from that.", "HSE06": -0.81, "HISS": -0.75, "r²SCAN": -0.72}, {"member": "at a depth of 1.7 Å (O132, which was bonded to three Ga)", "note": "In HSE06 the program warned that an end may lie above its minimum, which would make the barrier from it too low.", "HSE06": -0.1, "HISS": 0.11, "r²SCAN": 0.01}, {"member": "at a depth of 2.9 Å (O102, which was bonded to four Ga)", "HSE06": 0.66, "HISS": 0.71, "r²SCAN": 0.77}, {"member": "at a depth of 6.1 Å (O66, which was bonded to four Ga)", "HSE06": 0.73, "HISS": 0.87, "r²SCAN": 0.8}], "agreement": {"margin": 0.05, "all methods": {"on_each_member's_sign": {"agree": 3, "disagree": 1}, "on_each_pair's_order": {"agree": 5, "disagree": 0, "too_close_to_tell": 1}}, "HISS against HSE06": {"on_each_member's_sign": {"agree": 3, "disagree": 1}, "on_each_pair's_order": {"agree": 6, "disagree": 0}, "mean_difference": 0.115, "mean_absolute_difference_as_percent_of_the_mean_size": 20.0, "mean_absolute_difference_in_changes_between_members_as_percent_of_their_mean_size": 10.4}, "r²SCAN against HSE06": {"on_each_member's_sign": {"agree": 3, "disagree": 0, "too_close_to_tell": 1}, "on_each_pair's_order": {"agree": 5, "disagree": 0, "too_close_to_tell": 1}, "mean_difference": 0.095, "mean_absolute_difference_as_percent_of_the_mean_size": 16.5, "mean_absolute_difference_in_changes_between_members_as_percent_of_their_mean_size": 2.6}}}]}